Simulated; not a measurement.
{"formula": "Hg3CdTe4", "space_group": "P-43m", "property": "Raman spectrum", "method": {"name": "harmonic modes at Γ, from force constants by displacements in r²SCAN+rVV10", "program": "The DFT code, with our own scripts for the modes and their symmetries", "known_error": "In our tests on 8 metals, half of 23 measured Raman lines were met within 2.1%, but three were 13 to 15% off."}, "notes": ["Only a few kinds of bond are examined in naming a mode's motion, so it may also stretch others.", "The lines' areas aren't calculated.", "The k-points can move a metal's low modes far: in our tests a denser mesh raised one by half in one metal, and made a large imaginary one real in another.", "The values leave out spin–orbit coupling."], "caution": "Some of these results are doubtful; see the notes after them.", "values": {"lines_allowed_by_symmetry": 6, "strongest_line_cm-1": null, "strongest_line_percent_of_area": null, "strongest_line_efficiency_1e-9_per_cm_per_sr": null, "total_efficiency_1e-9_per_cm_per_sr": null, "lines": [{"frequency_cm-1": 20, "symmetry": "T2", "kinetic_energy_and_motion": "Hg 44%, Te 29%, Cd 27%"}, {"frequency_cm-1": 96, "symmetry": "T2", "kinetic_energy_and_motion": "Hg 76%"}, {"frequency_cm-1": 115, "symmetry": "T2", "kinetic_energy_and_motion": "Te 59%, Hg 29%; stretches Hg–Te"}, {"frequency_cm-1": 129, "symmetry": "E", "kinetic_energy_and_motion": "Te 100%; stretches Hg–Te"}, {"frequency_cm-1": 130, "symmetry": "A1", "kinetic_energy_and_motion": "Te 100%"}, {"frequency_cm-1": 146, "symmetry": "T2", "kinetic_energy_and_motion": "Te 59%, Cd 39%; stretches Cd–Te"}], "optical_modes_by_where_symmetry_allows_them": {"Raman": "A1 + E", "Raman and infrared": "4T2", "neither Raman nor infrared": "2T1"}}, "structure": {"cell": {"a": 6.525}, "sites": [["Hg", "3c", 0, 0.5, 0.5], ["Cd", "1a", 0, 0, 0], ["Te", "4e", 0.2496, 0.2496, 0.2496]], "relaxed_in": "r²SCAN+rVV10", "starting_structure": "a calculated one from the Materials Project"}, "ground_state": {"method": "r²SCAN+rVV10", "program": "dft", "energy_above_hull_meV_per_atom": 4, "magnetic_order": "none"}, "notes_on_the_results": {"notes": ["In r²SCAN+rVV10 the crystal has no gap, so any laser would be in resonance.", "The lowest frequency is too near zero to tell whether the crystal would distort, since for such a vibration a real one under 20 cm⁻¹ can't be told from an imaginary one.", "A separate calculation of its harmonic spectrum, by frozen waves, found no imaginary mode at its own wavevectors.", "The remaining notes are on the crystal's structure and ground state.", "The ground state's bands, in r²SCAN+rVV10, touch or overlap only slightly, and that functional can close a real gap."]}, "run_times": {"this_property": ["r²SCAN+rVV10 finite-difference Γ-point phonons with their ground state (8 atoms, 500 k-points): 2.1 min on 16 vCPUs (AMD EPYC)."]}}